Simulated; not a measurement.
{"formula": "Ni2CrSnO6", "space_group": "R3", "property": "magnetic ground state among collinear orders", "method": {"name": "r²SCAN+U (U = 2.4 eV on Ni and 1 eV on Cr)", "program": "dft", "known_error": "On oxides and halides with a U in our tests, it told rightly whether a magnet has a net moment or is an antiferromagnet in 158 of 184, missed measured ordered moments by 0.3 μB on average, and gave an order to 10 of 11 that really have none. Its competing phases and elements may have used any of our builds. Put on one zero, their energies agreed within 0.13 meV per atom in nine of ten, but about one magnetic run in fifty ended in another state."}, "notes": ["The moments are spins alone, and a site's is that within a sphere whose radius is about 0.4 of its atom's shortest bond.", "A label such as Ni1 counts that element's sites, in the structure's order.", "The values with spin–orbit coupling rest on a further run, with no atom moved and the spins started along c. All the others leave it out.", "The polarisation is averaged over about 0.1 eV."], "caution": "Some of these results are doubtful; see the notes after them.", "structure": {"cell": {"a": 5.084, "c": 13.726}, "sites": [["Ni", "3a", 0, 0, 0], ["Ni", "3a", 0, 0, 0.4979], ["Cr", "3a", 0, 0, 0.6976], ["Sn", "3a", 0, 0, 0.2021], ["O", "9b", -0.0088, 0.6862, 0.0975], ["O", "9b", 0.0047, 0.299, 0.6006]], "relaxed_in": "r²SCAN+U (U = 2.4 eV on Ni and 1 eV on Cr)", "starting_structure": "a calculated one from the Alexandria database"}, "values": {"magnetic_order": "ferromagnetic", "kind_of_order_is_decided_in_this_method": true, "net_moment_μB_per_formula_unit": 6.0, "magnetisation_T": 0.68, "site_moments_μB": {"Ni1": 1.53, "Ni2": 1.54, "Cr": 2.29}, "spin_polarisation_at_fermi_level_percent": 100, "whole_band_gap_of_the_insulating_spin_eV": 4.16, "with_spin_orbit": {"sizes_of_spin_moments_μB": {"Ni": 1.53, "Cr": 2.29}, "net_spin_moment_μB_per_formula_unit": 6.0}, "without_it_on_the_same_k_points": {"sizes_of_spin_moments_μB": {"Ni": 1.54, "Cr": 2.29}, "net_spin_moment_μB_per_formula_unit": 6.0}, "list_of_orders": [{"order": "parallel spins", "energy_meV_per_magnetic_atom": 0}, {"order": "spins opposed in none of the Cr–Ni2 pairs at 2.74 Å, 1/3 of the Cr–Ni1 pairs at 2.97 Å, 2/3 of the Cr–Ni2 pairs at 3.46 Å, 1/3 of the Ni1–Ni2 pairs at 3.70 Å and 1/3 at 3.74 Å", "energy_meV_per_magnetic_atom": 26}, {"order": "spins opposed in none of the Cr–Ni2 pairs at 2.74 Å, 1/3 of the Cr–Ni1 pairs at 2.97 Å, 1/3 of the Cr–Ni2 pairs at 3.46 Å, 1/3 of the Ni1–Ni2 pairs at 3.70 Å and 1/3 at 3.74 Å", "energy_meV_per_magnetic_atom": 27}, {"order": "spins opposed in all of the Cr–Ni2 pairs at 2.74 Å, 1/3 of the Cr–Ni1 pairs at 2.97 Å, 2/3 of the Cr–Ni2 pairs at 3.46 Å, 1/3 of the Ni1–Ni2 pairs at 3.70 Å and 2/3 at 3.74 Å", "energy_meV_per_magnetic_atom": 36}, {"order": "Cr opposed to Ni (spins opposed in all of the Cr–Ni2 pairs at 2.74 Å, all of the Cr–Ni1 pairs at 2.97 Å, all of the Cr–Ni2 pairs at 3.46 Å, none of the Ni1–Ni2 pairs at 3.70 Å and none at 3.74 Å)", "energy_meV_per_magnetic_atom": 65}]}, "ground_state": {"method": "r²SCAN+U", "program": "dft", "energy_above_hull_meV_per_atom": 71}, "notes_on_the_results": {"notes": ["By their coarse meshes of k-points, the list's energies can be several meV off.", "This is the lowest state found from 18 collinear starts. The list's distances and energies, per Ni or Cr atom, are from rougher runs with fewer k-points, on the structure relaxed from parallel spins. With the two compared states relaxed and with the full k-points, the best other state (spins opposed in all of the Cr–Ni2 pairs at 2.74 Å, 1/3 of Cr–Ni1 at 2.97 Å, 2/3 of Cr–Ni2 at 3.46 Å, 1/3 of Ni1–Ni2 at 3.70 Å and 2/3 at 3.74 Å) lies 15.7 meV per Ni or Cr atom higher. The gap depends on the magnetic order: on the k-points of the final runs in r²SCAN+U, an order with opposed spins at +15.7 meV per Ni or Cr atom has a gap of about 0.3 eV, where the given order has none. The list leaves out further states, from +31 up.", "The electrons with a U may settle in several states, and this is the lowest that a search found in this cell.", "It is a half-metal, with its gap in the minority spin.", "The crystal comes out as a metal with its U, which suits insulators: a U favours moments, and an order of charges or orbitals that would open a gap can be missed."]}}